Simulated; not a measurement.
{"fragment": "MoO(acac)2(OH)", "formula": "MoC10H15O6", "abbreviations": {"acac": "acetylacetonate, C5H7O2"}, "face": "Mo(110)", "about": "Part of a network of reactions for the thermal atomic layer deposition of Mo on itself. The slab was cut from the crystal at rev-vdW-DF2's lattice (a = 3.149 Å), and is 6.7 Å thick, with its lowest 50% of atoms held. In rev-vdW-DF2's tests of this slab with Cl, CO and an adatom, a finer k-mesh than the energies' moved an energy of adsorption by up to 0.03 eV (1.5%), a wider cell (where the site was the same) by 0.02 eV (0.8%), and more held layers by 0.02 eV (0.9%), where the percentages are of those energies' mean size. ", "method": "Plane-wave PAW DFT. rev-vdW-DF2 made the structures and vibrations, from starts that learned potentials proposed, and r²SCAN+rVV10, optB88-vdW and RPBE are single points on those structures. optB88-vdW is close kin to rev-vdW-DF2, so their agreement shows little, and RPBE has no dispersion, so it binds large fragments too weakly. A star marks what is adsorbed. Each fragment is alone in its cell on a clean face, where a film that grows is crowded and rough. Energies are electronic, with no zero-point energy unless they say so. The slab is Mo100, with its lowest 50 atoms held, in a cell of 1.75 nm² by 25 Å, with a dipole correction. Its k-mesh is 2×2 shifted for structures and 3×3 for energies, which are extrapolated from a Gaussian smearing of 0.2 eV. Each energy had a search for lower electronic states. rev-vdW-DF2's also tested for a magnet, and the other methods have spin only where it found one. Free molecules and solids were relaxed in rev-vdW-DF2 too, in cells and meshes of their own, and each method has one cutoff for them and the slab. Atoms count as bonded within 1.22 times the sum of their covalent radii plus 0.1 Å, and hollows of different stacking aren't told apart. Wavenumbers are with the slab held still, so by the reduced mass the stretch of a bond to one of its atoms is too low, by up to about half where that atom is much the lighter.", "search": "The learned potential PET-MAD relaxed 112 starts, which were made by docking it at random sites. It then tried 96 changes to the lowest. Another learned potential relaxed 144 more starts. DFT relaxed 4 of the proposed structures.", "known_errors": ["Against 9 binding energies of H, O and small molecules on Ru, Rh and Ir, derived from measurements, the mean absolute error was 0.33 eV (29% of the mean size) in rev-vdW-DF2, 0.49 (43%) in r²SCAN+rVV10, 0.33 (29%) in optB88-vdW and 0.29 (25%) in RPBE. In rev-vdW-DF2, all of them were too strong. RPBE's error is mostly that of NH₃ and two alkanes, which it binds too weakly or not at all. In rev-vdW-DF2, 7 differences between them of over 0.2 eV (0.61 on average) were 25% off, and 100% had the right sign. So rev-vdW-DF2 missed our pass mark (0.2 eV and 25%, with differences under 50% off and 85% right in sign). Trends between faces are barely tested. No measured case had a halogen, a precursor or a large ligand, or was on Mo or a compound.", "In all 26 whole reactions that were checked against tabulated enthalpies (of metal halides, carbonyls and RuO₄), all four methods put the way from the gaseous precursor to the film too far uphill, by a mean 1.6 to 1.9 eV a molecule (47% to 57% of the mean size). Their spread doesn't show this error, and how it's shared among the steps is unknown.", "A random 75 early fragments were searched again, about three times as hard and from another seed. In rev-vdW-DF2 that found a state over 0.1 eV lower (3% of a mean formation energy) in 6 of them, by at most 0.8 eV. The larger ones among them had had about 50 to 65 starts on PET-MAD, where later ones have 112."], "first_starts_that_became_something_else_on_PET-MAD": {"MoO(acac)2* + OH*": 13, "Mo(acac)2(OH)* + O*": 6, "MoO(CH3C(O)CC(CH3)O)(acac)(OH)* + H*": 6, "MoO(acac)(OH)* + acac*": 3, "others": 8}, "formation_energy_eV": {"reaction": "Mo(solid) + 10 CH4(g) + 6 H2O(g) → MoO(acac)2(OH)* + 18.5 H2(g)", "rev-vdW-DF2": 3.72, "r²SCAN+rVV10": 4.38, "optB88-vdW": 3.45, "RPBE": 10.09, "range": "6.64 eV, 123% of their mean size (0.93 eV without RPBE)", "signs": "agree"}, "in_rev-vdW-DF2": {"bonded": "Mo to 4 Mo; C to 1 Mo (×4); H to 1 Mo (×4); C to 3 Mo (×2); O to 1 Mo (×4); C to 2 Mo (×2); O to 3 Mo", "bonds_to_the_slab_Å": {"Mo1–Mo(s)": [2.64, 2.8, 2.82, 3.11], "C2–Mo(s)": [2.65], "H5–Mo(s)": [2.09], "C6–Mo(s)": [2.59, 2.61, 2.7], "O7–Mo(s)": [2.12], "C8–Mo(s)": [2.27], "C10–Mo(s)": [2.46, 2.67], "H13–Mo(s)": [2.17], "O15–Mo(s)": [2.11], "H18–Mo(s)": [2.11], "C20–Mo(s)": [2.58, 2.63], "O21–Mo(s)": [2.12], "C22–Mo(s)": [2.26], "C24–Mo(s)": [2.58, 2.58, 2.61], "C25–Mo(s)": [2.64], "H28–Mo(s)": [2.08], "O29–Mo(s)": [1.98], "O32–Mo(s)": [2.06, 2.1, 2.19]}, "own_bonds_Å": {"C2–H5": 1.15, "C2–C6": 1.51, "Mo1–O7": 2.15, "C6–O7": 1.39, "C6–C8": 1.44, "C8–C10": 1.43, "C10–C11": 1.5, "Mo1–O15": 2.04, "C10–O15": 1.41, "C16–C20": 1.5, "Mo1–O21": 2.24, "C20–O21": 1.38, "C20–C22": 1.44, "C22–C24": 1.45, "C24–C25": 1.51, "C25–H28": 1.15, "C24–O29": 1.38, "Mo1–O30": 1.94, "Mo1–O32": 2.12}, "bader_charge_e": -3.18, "bader_charges_e": {"Mo1": 1.55, "C2": -0.03, "C6": 0.32, "O7": -1.08, "C8": -0.16, "C10": 0.29, "C11": -0.02, "O15": -1.09, "C16": -0.05, "C20": 0.39, "O21": -1.09, "C22": -0.17, "C24": 0.35, "C25": -0.04, "O29": -1.04, "O30": -1.05, "O32": -1.1}, "work_function_eV": {"clean": 4.84, "with_it": 3.95}, "d_band_centre_of_the_bonded_atoms_when_clean_eV": -0.2, "largest_move_of_a_slab_atom_Å": 0.18, "wavenumbers_cm-1": "90 95 106 117 126 137 166 171 178 184 188 190 200 206 219 230 247 251 254 264 273 287 302 311 327 330 355 373 381 388 428 434 441 452 464 468 489 517 528 534 580 589 604 623 671 679 785 807 811 830 834 921 930 958 963 993 1003 1017 1026 1044 1060 1137 1146 1198 1204 1227 1241 1309 1312 1312 1324 1360 1367 1371 1373 1404 1418 1481 1486 1496 1497 2398 2412 2480 2523 2934 2946 2949 2954 3030 3031 3038 3041 3066 3073 3600", "poses_and_their_eV_above_it_on_the_structures_mesh": [["Mo to 4 Mo; C to 1 Mo (×4); H to 1 Mo (×4); C to 3 Mo (×2); O to 1 Mo (×4); C to 2 Mo (×2); O to 3 Mo", 0.0], ["Mo to 3 Mo; C to 1 Mo (×4); O to 1 Mo; C to 2 Mo (×2); O to 2 Mo (×3); O to 3 Mo", 0.15], ["Mo to 3 Mo; C to 1 Mo (×4); O to 2 Mo (×4); C to 2 Mo (×2); O to 1 Mo", 0.32]], "structure_Å": "Mo1 0.00 0.00 2.11; C2 2.35 -3.80 2.73; H3 2.85 -3.18 3.49; H4 2.04 -4.76 3.16; H5 3.21 -4.05 2.02; C6 1.17 -3.04 2.17; O7 1.36 -1.66 2.25; C8 -0.14 -3.60 2.40; H9 -0.20 -4.55 2.93; C10 -1.35 -2.90 2.14; C11 -2.63 -3.44 2.73; H12 -2.53 -4.49 3.03; H13 -3.54 -3.35 2.06; H14 -2.93 -2.82 3.59; O15 -1.38 -1.49 2.08; C16 -0.62 3.51 2.71; H17 -0.83 4.57 2.89; H18 0.31 3.42 2.05; H19 -0.24 3.03 3.62; C20 -1.83 2.77 2.22; O21 -1.76 1.40 2.19; C22 -3.09 3.45 2.38; H23 -3.04 4.42 2.88; C24 -4.42 2.95 2.10; C25 -5.56 3.75 2.69; H26 -6.06 3.14 3.46; H27 -5.22 4.71 3.11; H28 -6.44 4.01 2.01; O29 -4.66 1.59 2.10; O30 0.60 0.96 3.69; H31 1.58 0.99 3.77; O32 1.90 0.55 1.35; Mo(s) -1.27 -1.33 -0.02; Mo(s) -2.02 1.24 0.09; Mo(s) 1.57 -1.27 0.18; Mo(s) 0.63 1.36 -0.06; Mo(s) 2.46 -3.86 0.08; Mo(s) -0.26 -3.87 0.16; Mo(s) -3.01 -3.87 0.03; Mo(s) -0.23 3.85 0.05; Mo(s) -2.97 3.82 0.15; Mo(s) -4.80 1.24 0.16; Mo(s) -5.71 3.85 0.06; Mo(s) 3.39 1.25 0.06"}, "doubts": ["Some of these results are doubtful; see the notes after them."], "notes_on_the_results": {"doubts": ["In DFT 1 of its 4 starts didn't stay whole, and the lowest of those became Mo(acac)2(OH)* + O*, so this minimum may be a high and short-lived one, whose energy is no guide to how strongly the face binds it."]}, "run_times": ["a search for a fragment's poses with the learned potential PET-MAD (132 atoms): 2,301 s on 16 vCPUs (Intel Xeon).", "relaxations with a learned potential, and not DFT (132 atoms): 45 s on one shared H100.", "rev-vdW-DF2 relaxation of a slab, 5 runs (100 to 132 atoms): 112 to 1,729 s each on 16 vCPUs (AMD EPYC, Intel Xeon).", "rev-vdW-DF2 single point on a slab, with a search for lower electronic states, 3 runs (100 to 132 atoms): 64 to 616 s each on 16 vCPUs (AMD EPYC).", "r²SCAN+rVV10 single point on a slab, with a search for lower electronic states, 2 runs (100 to 132 atoms): 253 to 384 s each on 16 vCPUs (AMD EPYC).", "optB88-vdW single point on a slab, with a search for lower electronic states, 2 runs (100 to 132 atoms): 78 to 176 s each on 16 vCPUs (AMD EPYC).", "RPBE single point on a slab, with a search for lower electronic states, 2 runs (100 to 132 atoms): 63 to 171 s each on 16 vCPUs (AMD EPYC, Intel Xeon).", "rev-vdW-DF2 force constants of an adsorbate by finite differences in the DFT code, 6 runs (132 atoms): 968 to 1,893 s each on 16 vCPUs (AMD EPYC, Intel Xeon)."]}